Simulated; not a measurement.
{"formula": "Na2O2", "space_group": "P-62m", "property": "relaxed structure and ground state", "method": {"name": "rev-vdW-DF2", "program": "VASP 6.6.1", "in_general": "The crystal is relaxed with density functional theory in VASP, a plane-wave PAW code, using rev-vdW-DF2, a nonlocal van der Waals functional, with spin. DFT starts from a learned potential's guess (PET-MAD or PET-OMat) where that lies near the starting structure, and from the starting structure too where the guess goes far. A few collinear magnetic orders are tried wherever a moment survives, and the relaxation keeps the starting symmetry unless such an order lowers it. All this is at 0 K, for perfectly ordered crystals, without zero-point energy, spin–orbit coupling or a Hubbard U. VASP gives the energies, forces and stresses, and our own optimiser moves the atoms and the cell, with the stress corrected for the finite cutoff."}, "notes": ["Its formula, as written here, counts as 2 formula units."], "structure": {"cell": {"a": 6.216, "c": 4.467}, "sites": [["Na", "3f", 0.2999, 0, 0], ["Na", "3g", 0.634, 0, 0.5], ["O", "2e", 0, 0, 0.3282], ["O", "4h", "1/3", "2/3", 0.1738]], "relaxed_in": "rev-vdW-DF2", "starting_structure": "a measured one from the Crystallography Open Database", "before_relaxation": {"space_group": "P-62m", "cell": {"a": 6.22, "c": 4.47}, "sites": [["Na", "3f", 0.276, 0, 0], ["Na", "3g", 0.634, 0, 0.5], ["O", "2e", 0, 0, 0.333], ["O", "4h", "1/3", "2/3", 0.167]]}}, "values": {"volume_Å3_per_atom": 12.46, "density_g_per_cm3": 2.6, "formation_energy_eV_per_atom": -1.193, "band_gap_eV": 1.82, "least_direct_gap_eV": 2.26, "magnetic_order": "none"}, "measured": ["Measured at an unlisted temperature: a = 6.220 Å and c = 4.470 Å (Tallman et al., Journal of the American Chemical Society 79, 2979, 1957; COD 4124685). The relaxed volume is 0.2% smaller. In the measured cell, the relaxed fractional coordinates put every atom within 0.15 Å of its measured place. One O atom's nearest O in the measured crystal lies at 1.49 Å, and in the relaxed one those two lie 1.55 Å apart. Either the calculation or the measurement may be at fault, since published coordinates are often much less sure than the cell."], "notes_on_the_results": {"notes": ["Relaxed Na₂O₂ (its formula unit is taken as NaO): space group P-62m, 12 atoms in the primitive cell, 12.46 Å³ per atom, 2.60 g/cm³", "Neighbours: Na1 has 6 O (4 at 2.32 and 2 at 2.37 Å). Na2 has 6 O (2 at 2.40 and 4 at 2.46 Å). O1 has 1 O at 1.53 Å and 6 Na (3 at 2.37 and 3 at 2.40 Å). O2 has 1 O at 1.55 Å and 6 Na (3 at 2.32 and 3 at 2.46 Å). The shortest Na–Na distance is 3.05 Å.", "DFT ends in this structure both from the starting structure and from a learned potential's guess.", "Formation energy: −1.193 eV per atom, from bcc Na (space group Im-3m) and O₂ molecules.", "Magnetism: no moments survive from a start with parallel spins.", "Band gap (rev-vdW-DF2): 1.82 eV, indirect, from Γ to A. The least direct gap is 2.26 eV, at A."]}, "run_times": {"this_calculation": ["VASP, rev-vdW-DF2 single point, 3 runs (12 atoms): from 32 s to 38 s (both of those: 36 k-points, spin-polarised, light settings) on 16 vCPUs (AMD EPYC), summing to 1.7 min.", "The learned potential PET-OMat, finite-difference Hessian to precondition DFT's relaxation, 2 runs (12 atoms): 9 to 14 s each on 4 vCPUs (Intel Xeon).", "VASP, rev-vdW-DF2 relaxation, 2 runs (12 atoms, 36 k-points): 51 s (3 steps) and 75 s (4 steps) on 16 vCPUs (AMD EPYC).", "VASP, rev-vdW-DF2 single point with band energies (12 atoms, 80 k-points, bands at 89 k-points): 55 s on 16 vCPUs (AMD EPYC).", "Together these used 78 vCPU-minutes."]}}